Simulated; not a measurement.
{"formula": "TiPt6Sb", "space_group": "P4/mmm", "property": "Bader charges", "method": {"name": "r²SCAN, with Bader's analysis of the density", "program": "our DFT code", "known_error": "In our tests on over 100 crystals, our DFT code's and VASP's mean charges of an element differed by 0.01 e in the median, and by about 0.3 e at most, in perchlorates, where our DFT code's match a calculation with all the electrons."}, "notes": ["A Bader charge is not an oxidation state: in a salt it's usually smaller, and in an alloy it also counts how the atoms share the space.", "Our own script averages the atoms' charges, and gives any maximum of the density on a bond between two like atoms of a non-metal or metalloid to those atoms.", "Electrons between the atoms, as in an electride, count as an atom's unless the density has a maximum there.", "The values leave out spin–orbit coupling."], "structure": {"cell": {"a": 3.968, "c": 8.071}, "sites": [["Ti", "1a", 0, 0, 0], ["Pt", "1c", 0.5, 0.5, 0], ["Pt", "1d", 0.5, 0.5, 0.5], ["Pt", "4i", 0, 0.5, 0.2351], ["Sb", "1b", 0, 0, 0.5]], "relaxed_in": "r²SCAN", "starting_structure": "a calculated one from the Alexandria database"}, "values": {"mean_charges_e": {"Ti": 1.71, "Pt": -0.44, "Sb": 0.92}, "mean_basin_volumes_Å3": {"Ti": 8.7, "Pt": 17.1, "Sb": 15.7}}, "ground_state": {"method": "r²SCAN", "program": "our DFT code", "energy_above_hull_meV_per_atom": 80, "magnetic_order": "none"}, "run_times": {"this_property": ["Our DFT code, r²SCAN single point with Bader charges (8 atoms, 648 k-points): 20 s on 4 vCPUs (AMD EPYC)."]}}